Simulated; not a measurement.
{"formula": "CsPb2NpCl8", "space_group": "P-1", "property": "relaxed structure and formation energy", "method": {"name": "r²SCAN+U (U = 1 eV on Np)", "program": "dft", "known_error": "On 18 oxides and halides of Np and Pu in our tests, each left out of the fit of its elements' energies, it missed measured formation enthalpies by 0.04 eV per atom on average, but, partly against estimated enthalpies, it put some halides 0.05 to 0.27 too low."}, "notes": ["A learned potential took the relaxation's first steps, and DFT finished it. No distortion of lower symmetry was looked for, except any that an order of spins or orbitals brings, so the crystal may be unstable against one.", "The values with spin–orbit coupling rest on a further run, with no atom moved and the spins started along c. All the others leave it out. Without spin–orbit coupling, the formation energy of a compound of Pb or Bi is probably too low.", "The hull is built from a list of measured and predicted phases of these elements, in the same method. Most of those were relaxed by a learned potential and then loosely by DFT, which in a few left the potential's cell as it was.", "The energies of the metals with a U, and of O₂, F₂ and Cl₂, each have a shift that is fitted to measured formation enthalpies.", "In our tests on halides, partly against estimated enthalpies, the method favoured trivalent Np too much, by up to 0.25 eV per atom, which bears on the energy above the hull.", "A label such as Cl1 counts that element's sites, in the structure's order.", "The formation energy is relative to bcc Cs, fcc Pb, Np's fitted energy and Cl₂'s fitted energy.", "Our list of phases has no other structure of this formula, so none was compared.", "The moments on neptunium are the spins alone, without the orbital moment, which opposes the spin and is usually as large or larger. The real moments on neptunium, and their order, may be quite different, or they may vanish.", "Neptunium has no stable isotope, so this crystal is radioactive.", "The formation energy isn't corrected for spin–orbit coupling.", "In our tests on NpO₂ and PuO₂, the gap in r²SCAN+U was 0.9 to 1.4 eV too narrow (against the measured gaps in McCleskey et al., J. Appl. Phys. 113, 013515, 2013).", "With spin–orbit coupling a gap in r²SCAN+U is usually too narrow, so it needn't be nearer the real one than the gap without.", "r²SCAN+U can choose the wrong magnetic order, or give one to a crystal that really has none."], "caution": "Some of these results are doubtful; see the notes after them.", "structure": {"cell": {"a": 6.689, "b": 6.658, "c": 9.362, "alpha": 84.56, "beta": 84.5, "gamma": 89.27}, "sites": [["Cs", "1a", 0, 0, 0], ["Pb", "2i", 0.5059, 0.5121, 0.2453], ["Np", "1b", 0, 0, 0.5], ["Cl", "2i", 0.2496, 0.8456, 0.7], ["Cl", "2i", 0.265, 0.8701, 0.2853], ["Cl", "2i", 0.245, 0.3418, 0.4834], ["Cl", "2i", 0.2543, 0.4234, 0.0523]], "relaxed_in": "r²SCAN+U (U = 1 eV on Np)", "before_relaxation": {"source": "a calculated one from the Alexandria database", "space_group": "P-1", "cell": {"a": 6.784, "b": 6.887, "c": 9.294, "alpha": 87.25, "beta": 87.61, "gamma": 88.68}, "sites": [["Cs", "1a", 0, 0, 0], ["Pb", "2i", 0.4966, 0.4982, 0.2485], ["Np", "1b", 0, 0, 0.5], ["Cl", "2i", 0.2441, 0.8424, 0.7033], ["Cl", "2i", 0.2447, 0.8416, 0.2939], ["Cl", "2i", 0.2472, 0.318, 0.4847], ["Cl", "2i", 0.2719, 0.3987, 0.0252]]}}, "values": {"formation_energy_eV_per_atom": -1.829, "energy_above_hull_meV_per_atom": 81, "band_gap_eV": 2.43, "gap_is_direct": true, "least_direct_gap_eV": 2.43, "density_g_per_cm3": 4.29, "volume_Å3_per_atom": 34.43, "magnetic_order": "ferromagnetic", "kind_of_order_is_decided_in_this_method": false, "net_moment_μB_per_formula_unit": 4.0, "band_gap_with_spin_orbit_eV": 1.6, "dimensions_of_bonding": 3, "is_polar": false, "nearest_neighbours_Å": {"Pb–Cl": 2.69, "Np–Cl": 2.75, "Cs–Cl": 3.37}, "neighbours": {"Cs": "8 Cl (6 at 3.37 to 3.41 and 2 at 4.18 Å)", "Pb": "5 Cl at 2.69 to 3.07 Å [1 more Cl at 3.39 Å]", "Np": "6 Cl (4 at 2.75 and 2 at 2.80 Å) [NpCl₆ octahedron, angles 84 to 96°]", "Cl1 and Cl2": "1 Np at 2.75 Å, 1 Pb at 2.89 to 2.90 Å and 1 Cs at 3.37 to 3.38 Å", "Cl3": "1 Np at 2.80 Å and 1 Pb at 2.85 Å", "Cl4": "2 Pb at 2.69 and 3.07 Å (106° apart) and 2 Cs at 3.41 and 4.18 Å"}, "lowest_mixture_of_other_formulas": [{"formula": "CsPb2Cl5", "space_group": "I4/mcm", "share_of_atoms": 0.667, "formation_energy_eV_per_atom": -1.634, "structure_is_from": "the Materials Project"}, {"formula": "NpCl3", "space_group": "P6_3/m", "share_of_atoms": 0.333, "formation_energy_eV_per_atom": -2.461, "structure_is_from": "the Materials Project"}], "energy_above_that_mixture_meV_per_atom": 81}, "notes_on_the_results": {"notes": ["Through its 5 Cl, Pb shares an edge with 1 Pb, and corners with 3 Np. Through its 6 Cl, Np shares corners with 6 Pb. That count leaves out Cs.", "The magnetic order is undecided, since the lowest states are too close to rank with confidence.", "The gap depends on the order: in r²SCAN+U and on the same k-points, another state, with opposed spins and no net moment, has a gap that is 0.06 eV wider.", "Occupations of the f shells' natural orbitals, out of 1 for each spin, with U = 1 eV on Np: Np, majority 1.00 × 3, 0.99, 0.04 × 2, 0.01 and minority 0.04 × 2, 0.03, 0.01 × 3, 0.00. These 5f orbitals are found without spin–orbit coupling, which would mix them, so the real states are combinations of them.", "The electrons with a U may settle in several states, and this is the lowest that a search found in this cell.", "The band gap is direct, at the zone-boundary point k = (0.5, 0, 0). Both edges of the gap belong to the majority spin. The valence bands are as high at the zone-boundary point k = (0.5, 0, 0.5), to within 0.01 eV. Here k is in the reciprocal axes of the conventional cell."]}, "run_times": {"relaxation_and_ground_state": ["The learned potential PET-OMat, first guess at the structure, which DFT may not use (12 atoms): 8 s on 4 vCPUs (Intel Xeon).", "r²SCAN+U single point, 6 runs (12 atoms, spin-polarised): from 40 s (18 k-points, light settings) to 12 min (24 k-points) on 4 vCPUs (Intel Xeon), summing to 17 min.", "r²SCAN+U single point, 13 runs (spin-polarised): from 9 s (12 atoms, 30 k-points, light settings) to 12 min (24 atoms, 48 k-points) on 16 vCPUs, summing to 29 min.", "r²SCAN+U search for the lowest filling of the orbitals, 2 runs (12 atoms, 8 k-points, spin-polarised, light settings): 52 s to 1.7 min each on 4 vCPUs (Intel Xeon).", "r²SCAN+U relaxation (12 atoms, 24 k-points, spin-polarised, 22 steps): 6.5 min on 16 vCPUs (Intel Xeon).", "r²SCAN+U single point with band energies, 3 runs (12 atoms, spin-polarised): from 12 s (18 k-points, bands at 16 k-points) to 72 s (96 k-points, bands at 60 k-points) on 16 vCPUs, summing to 2.5 min.", "r²SCAN+U+SOC single point with band energies, 2 runs (12 atoms, 18 k-points): 2.2 min (bands at 16 k-points) and 7.3 min (with a search for the band edges over many further k-points) on 16 vCPUs.", "Together these used 14 vCPU-hours."]}}